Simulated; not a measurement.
{"formula": "ScRuRhSi2", "space_group": "I-4m2", "property": "electric field gradients and quadrupole couplings", "method": {"name": "r²SCAN", "program": "dft", "known_error": "In our tests on 74 crystals, 83 quadrupole couplings of various elements lay typically 10% from the measured ones, and within 25% four times in five, though small ones can be far off."}, "notes": ["The gradients are for atoms at rest. Vzz is the tensor's principal value of largest size. A coupling is the size of eQVzz/h, for the isotope's tabulated quadrupole moment Q (Stone, IAEA, INDC(NDS)-0833, 2021)."], "caution": "Some of these results are doubtful; see the notes after them.", "structure": {"cell": {"a": 4.041, "c": 9.508}, "sites": [["Sc", "2a", 0, 0, 0], ["Ru", "2c", 0, 0.5, 0.25], ["Rh", "2d", 0, 0.5, 0.75], ["Si", "4e", 0, 0, 0.3753]], "relaxed_in": "r²SCAN", "starting_structure": "a calculated one from the Alexandria database"}, "values": {"sites": {"Sc": {"Vzz_1e21_V_per_m2": -2.82, "asymmetry": 0.0, "Vzz_axis": "along c", "isotope": "45Sc", "quadrupole_coupling_size_MHz": 15.0, "highest_NQR_line_MHz": 3.21}, "Ru": {"Vzz_1e21_V_per_m2": 2.6, "asymmetry": 0.0, "isotope": "101Ru", "quadrupole_coupling_size_MHz": 28.9, "highest_NQR_line_MHz": 8.66}, "Rh": {"Vzz_1e21_V_per_m2": 4.49, "asymmetry": 0.0}, "Si": {"Vzz_1e21_V_per_m2": -0.98, "asymmetry": 0.19}}}, "ground_state": {"method": "r²SCAN", "program": "dft", "energy_above_hull_meV_per_atom": 0, "magnetic_order": "none"}, "notes_on_the_results": {"notes": ["At Ru, Rh and Si, a coarser mesh of k-points may change the gradient by up to a quarter, or by 0.04 × 10²¹ V/m² where it is small."]}, "run_times": {"this_property": ["r²SCAN single point with electric field gradients, 2 runs (5 atoms): 24 s (3,087 k-points) and 33 s (4,800 k-points) on 4 vCPUs (AMD EPYC)."]}}